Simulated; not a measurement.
{"formula": "NdCrTeO6", "space_group": "P-31c", "property": "band gap", "method": {"name": "HSE06, without phonons or spin–orbit coupling, but for the values that name the coupling", "program": "our DFT code", "known_error": "In our tests on 44 magnetic insulators of 3d metals, HSE06 missed the measured gap, mostly an edge of absorption, by 0.7 eV on average, and was usually too wide."}, "notes": ["Whether the gap is direct is judged in the zone of the magnetic cell, which is twice as large as the crystal's primitive cell and folds its bands.", "Real 4f levels can lie within the gap, and absorb light below it.", "Excitations within a partly filled d shell can absorb light far below this gap.", "That is with the moments along c, and is only an estimate, since a magnet's band edges may be other states in the two methods.", "The remaining notes are on the crystal's structure and ground state.", "Nd is calculated as trivalent, with its 4f electrons held in the core, so their moment and levels are left out. Its PAW file is pslibrary's, regenerated with an added f projector that was set by agreement with VASP.", "The ground state's values with spin–orbit coupling are our DFT code's without it, plus the changes that VASP finds in r²SCAN+U, since our DFT code can't add it with our PAW files that hold 4f electrons in the core.", "r²SCAN+U can choose the wrong magnetic order, or give one to a crystal that really has none."], "structure": {"cell": {"a": 5.159, "c": 10.19}, "sites": [["Nd", "2b", 0, 0, 0], ["Cr", "2c", "1/3", "2/3", 0.25], ["Te", "2d", "2/3", "1/3", 0.25], ["O", "12i", 0.009, 0.373, 0.6443]], "relaxed_in": "r²SCAN+U (U = 1 eV on Cr)", "starting_structure": "a calculated one from the Materials Project"}, "values": {"band_gap_eV": 4.46, "gap_type": "indirect", "least_direct_gap_eV": 4.59, "band_gap_with_spin_orbit_eV": 4.46, "sizes_of_the_largest_moments_within_atomic_spheres_μB": {"Cr": 2.45}}, "ground_state": {"method": "r²SCAN+U", "program": "our DFT code", "energy_above_hull_meV_per_atom": 0, "band_gap_eV": 3.18, "band_gap_with_spin_orbit_eV": 3.18, "magnetic_order_without_4f_moments": "antiferromagnetic"}, "notes_on_the_results": {"notes": ["Spin–orbit coupling doesn't change the gap in VASP's r²SCAN+U on this structure, and so is taken not to change HSE06's."]}, "run_times": {"this_property": ["Our DFT code, HSE06 single point with band energies (36 atoms, 18 k-points, bands at 7 k-points, spin-polarised): 16 min on 16 vCPUs (AMD EPYC)."]}}